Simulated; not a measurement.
{"formula": "Ca2SiO4", "space_group": "Pnma", "property": "point defect", "of": {"defect": "F on O's site", "site": ["O", "4c", 0.0391, 0.25, 0.7028]}, "method": {"name": "HSE06 supercell at one k-point, with the atoms relaxed from where r²SCAN left them after a search in PBEsol, and corrected for its size, with r²SCAN's changes of energy in a larger supercell of 280 atoms", "program": "VASP 6.6.1, with our DFT code for the band gap and the permittivities, and pydefect 0.10.1 for the correction", "known_error": "Twenty donors' levels were 0.13 eV from measured ones on average, but the eight deeper than 0.1 eV were 0.3 off and the worst 1.2; those tests had no larger supercell and no relaxation in the hybrid."}, "notes": ["Only the nearest neighbours are listed, so longer bonds may be left out. An element's sites are numbered in the order in which the structure lists them.", "The remaining notes are on the crystal's structure and ground state.", "The gap in r²SCAN is typically 20 to 30% too narrow, by our tests."], "caution": "Some of these results are doubtful; see the notes after them.", "values": {"host_band_gap_eV": 5.95, "stable_charges": [1, -1], "transition_levels": [{"charges": "+1/-1", "above_valence_band_eV": 4.52, "below_conduction_band_eV": 1.43}]}, "structure": {"cell": {"a": 11.206, "b": 6.748, "c": 5.075}, "sites": [["Ca", "4a", 0, 0, 0], ["Ca", "4c", 0.2193, 0.25, 0.4903], ["Si", "4c", 0.4036, 0.25, 0.9272], ["O", "4c", 0.0391, 0.25, 0.7028], ["O", "4c", 0.4073, 0.25, 0.2475], ["O", "8d", 0.1623, 0.5555, 0.297]], "relaxed_in": "r²SCAN", "starting_structure": "a measured one from the Crystallography Open Database"}, "ground_state": {"method": "r²SCAN", "program": "our DFT code", "energy_above_hull_meV_per_atom": 0, "magnetic_order": "none"}, "notes_on_the_results": {"notes": ["Charges from +1 to −1 were calculated, in a supercell of 112 atoms whose images lie 12.2 Å apart. There, at one mean-value k-point, away from Γ, VASP relaxed 34 defect structures with PBEsol, and then, with r²SCAN, the best at each charge that the defect held. A relaxation stops, often at its first step in the second functional, once it is predicted to gain under 4 meV more in the first or 8 meV in the second, and that gain is counted. One that runs out of steps may have up to 50 meV left. The size correction (after Kumagai and Oba) uses a static permittivity of 7.2 to 8.1 by axis. Each of three sites of O had its own search through the charges. The numbers here are for the site O1, on which the defect costs least in r²SCAN, to within 0.05 eV, at a charge of −1.", "VASP then relaxed the perfect cell and three of the defect's structures in HSE06, on the same lattice. The perfect cell's atoms moved by up to 0.01 Å, which gained 0.02 eV, and the defect's structures were given the same moves beforehand. The valence-band top is the perfect cell's highest level, moved by r²SCAN's step from its k-point to the true top. The gap of 5.95 eV is HSE06's by our DFT code on r²SCAN's structure, plus the 0.02 eV by which relaxing widened it at the cell's k-point.", "With r²SCAN, VASP also relaxed the states that are stable or nearly so in a larger supercell, of 280 atoms whose images lie 16.6 Å apart, and corrected them likewise. That changed their energies by −0.01 eV at +1, −0.01 eV at 0 and −0.01 eV at −1. HSE06 wasn't run in that cell, and its energies at those charges are given the same changes.", "As the Fermi level rises through the gap, the defect's charge goes from +1 to −1. (+1/−1) lies 4.52 eV above the valence-band top and 1.43 eV below the conduction-band bottom. It takes more than one electron at once (negative U), and there the charge 0 lies 0.16 eV higher.", "Counting from the valence-band top, the study from r²SCAN's energies, in HSE06's gap of 5.93 eV on r²SCAN's structure, has (+1/−1) at 4.42 eV.", "At a charge of +1, it has 1 Si at 1.77 Å and 3 Ca at 2.44 Å, where O had 1 Si at 1.65 Å and 3 Ca at 2.30 Å. At a charge of −1, it has 4 Ca at 2.25 to 2.51 Å and 2 O at 2.71 Å, where O had 1 Si at 1.65 Å and 3 Ca at 2.30 Å (of which 1 Si is now 3.40 Å away), and lies 1.9 Å off the site.", "The defect's own relaxation in HSE06 gained 0.02 eV at +1, 0.02 eV at 0 and 0.02 eV at −1.", "The following capture's numbers are only for information, and aren't settled, since one of its two states isn't counted as stable. At a charge of −1 the defect can capture a hole from the valence-band top, which frees 4.36 eV. The atoms then move, by 8.0 amu^½ Å in mass-weighted distance, and give 1.72 eV to phonons, so the emission peaks at 2.64 eV. Of that relaxation, 0.39 eV is the correction for the cell's size, mostly for the ions' polarisation beyond it. The motion and its forces are only those within the cell. By the forces that set off that motion, the phonons' mean energy is 66 meV, and so the Huang–Rhys factor is 26. That makes the band 0.79 eV wide at half its height in the cold, and 0.86 eV at 300 K. The two states' parabolas cross 1.0 eV up, which is the classical barrier to capture without light. Any error in HSE06's gap passes into these energies. This capture is at the level (0/−1), 4.36 eV above the valence-band top and 1.59 eV below the conduction-band bottom. That isn't among the levels above, since the state at a charge of 0 misses being stable by 0.16 eV where it comes nearest. In that state, with one unpaired electron and 39% of the atoms' spin on one Si, it has 3 Ca at 2.21 Å, where O had 1 Si at 1.65 Å and 3 Ca at 2.30 Å (of which 1 Si is now 3.21 Å away), and lies 0.8 Å off the site, and one Si atom has moved 0.8 Å away from the defect's site.", "The levels on the other sites are only for information, and are from r²SCAN's energies in the first supercell, counted from HSE06's valence-band top. On O3 it costs 0.18 eV less in mid-gap, and has (+1/−1) at 4.56 eV. On O2 it costs 0.28 eV more in mid-gap, and has (+1/−1) at 4.48 eV.", "HSE06 often makes so wide a gap too narrow, by a few tenths of an eV or, in the widest, by over 2 eV, so levels may lie further from one edge or both than is given, and one just inside the true gap may be missed."]}, "run_times": {"this_property": ["Our DFT code, r²SCAN single point (28 atoms, 24 k-points): 14 s on 4 vCPUs (AMD EPYC).", "Our DFT code, HSE06 single point with band energies (28 atoms, 18 k-points, bands at 8 k-points): 2.5 min on 16 vCPUs (AMD EPYC).", "Our DFT code, r²SCAN single point with band energies (28 atoms, 64 k-points, bands at 4 k-points): 24 s on 4 vCPUs (AMD EPYC).", "Our DFT code, r²SCAN DFPT Γ-point phonons, permittivity and Born charges with their ground state (28 atoms, 24 k-points, further k-points of its own for the field's response): 63 s on 16 vCPUs (AMD EPYC).", "pydefect, finite-size charge corrections, 39 runs: 2 to 3 s each on 4 vCPUs, summing to 87 s.", "Its runs, timed or not, include those on the perfect crystal, and the semilocal search for the defect's structures."]}}